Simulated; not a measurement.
{"formula": "NbV5Rh2", "space_group": "P-4m2", "property": "plasma frequency and Fermi velocity", "method": {"name": "r²SCAN", "program": "The DFT code and BoltzTraP2 26.3.1", "known_error": "In our tests on 28 metals, its plasma frequencies missed the measured ones by 13% in the median and were mostly too high, most of all in the magnets Fe and FeSn, at 1.7 and 2.6 times the measured."}, "notes": ["BoltzTraP2 interpolated the bands from 448 irreducible k-points. The sums over the Fermi surface are at 300 K, without spin–orbit coupling. The plasma frequency is Drude's, unscreened. All electrons are taken to have one mean free path λ, which isn't calculated. Correlations that make electrons heavier are left out."], "structure": {"cell": {"a": 4.812, "c": 4.844}, "sites": [["Nb", "1a", 0, 0, 0], ["V", "1d", 0, 0, 0.5], ["V", "4k", 0.2522, 0.5, 0.2541], ["Rh", "2g", 0, 0.5, 0.7445]], "relaxed_in": "r²SCAN", "starting_structure": "a calculated one from the Open Quantum Materials Database"}, "values": {"plasma_frequency_eV": 3.68, "rms_fermi_velocity_1e5_m_per_s": 3.74, "resistivity_times_mean_free_path_1e-16_ohm_m2": 14.1, "lowest_plasma_frequency_eV": 3.66, "highest_plasma_frequency_eV": 3.74, "resistivity_times_mean_free_path_along_best_axis_1e-16_ohm_m2": 13.9, "resistivity_times_mean_free_path_along_worst_axis_1e-16_ohm_m2": 14.2}, "ground_state": {"method": "r²SCAN", "program": "dft", "energy_above_hull_meV_per_atom": 35, "magnetic_order": "none"}, "notes_on_the_results": {"notes": ["The plasma frequency is 3.66 eV in the ab plane and 3.74 along c, with a root mean square of 3.68. On their own k-mesh, these sums have 0.52 states per eV and atom at the Fermi level.", "The resistivity times λ is 14.2 × 10⁻¹⁶ Ω m² in the ab plane and 13.9 along c, with a harmonic mean of 14.1."]}, "run_times": {"this_property": ["r²SCAN single point with band energies, 2 runs (8 atoms, 392 k-points): 16 s (bands at 75 k-points) and 25 s (bands at 180 k-points) on 4 vCPUs (AMD EPYC).", "r²SCAN single point with band energies, 3 runs (8 atoms, 392 k-points): from 15 s (bands at 448 k-points) to 19 s (bands at 320 k-points) on 16 vCPUs (AMD EPYC), summing to 49 s.", "BoltzTraP2, band interpolation and Boltzmann transport, 3 runs (8 atoms, 8 bands): from 3 s (75 irreducible k-points) to 4 s (448 irreducible k-points) on 4 vCPUs (Intel Xeon), summing to 10 s.", "Together these used 16 vCPU-minutes."]}}